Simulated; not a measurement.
{"formula": "CaY2O4", "space_group": "Fd-3m", "property": "vacancy", "of": {"defect": "O vacancy", "charge": 0}, "method": {"name": "r²SCAN supercell, relaxed in a fixed cell", "program": "dft", "known_error": "In 25 pure metals the vacancy's energy was 0.3 eV from the measured one on average and up to 1.1 eV off, and O's in twelve oxides 0.8 eV and up to 1.9; no alloy or metallic compound was checked, and of magnetic compounds only two oxides, whose O vacancies were 0.3 and 0.9 eV too high."}, "notes": ["It is in a supercell of 84 atoms that repeats every 11.8 Å.", "In the compound the chemical potential of O is at most its element's, and wherever it is lower, the vacancy costs less by as much.", "Only the neutral defect was calculated, though in a crystal with a gap a charged one may cost less.", "The remaining notes are on the crystal's structure and ground state.", "The gap in r²SCAN is typically 20 to 30% too narrow, by our tests."], "structure": {"origin_choice": 2, "cell": {"a": 9.6}, "sites": [["Ca", "8a", 0.125, 0.125, 0.125], ["Y", "16d", 0.5, 0.5, 0.5], ["O", "32e", 0.263, 0.263, 0.263]], "relaxed_in": "r²SCAN", "starting_structure": "a calculated one from the Materials Project"}, "values": {"formation_energy_with_its_atom_put_in_its_element_eV": 7.01, "the_same_with_no_atom_moved_eV": 7.12, "element_as": "O₂ molecules", "change_of_net_moment_muB": 0.0}, "ground_state": {"method": "r²SCAN", "program": "dft", "energy_above_hull_meV_per_atom": 57, "magnetic_order": "none"}, "notes_on_the_results": {"notes": ["Relaxing moves the nearest atoms: 3 Y by 0.06 Å outwards; 1 Ca by 0.11 Å outwards.", "The crystal's gap in r²SCAN is 4.80 eV, and the vacancy leaves 2.0 electrons in it, about 3.3 eV above the valence band.", "A learned potential (PET-OMat) gave DFT its first guess, and found no other low minimum by pushing the atoms around this vacancy."]}, "run_times": {"this_property": ["The learned potential PET-OMat, relaxations of a supercell with a vacancy (83 atoms, 1 defect position): 41 s on 16 vCPUs (Intel Xeon).", "r²SCAN relaxation in a fixed cell, 2 runs (5 k-points): 21 s (84 atoms, 4 steps) and 31 s (83 atoms, 7 steps) on 16 vCPUs (AMD EPYC).", "r²SCAN single point, 4 runs (83 atoms): from 15 s (5 k-points) to 41 s (5 k-points, spin-polarised) on 16 vCPUs (AMD EPYC), summing to 2.2 min.", "r²SCAN single point, 2 runs (14 atoms): 7 s (30 k-points) and 8 s (96 k-points) on 4 vCPUs (AMD EPYC).", "Together these used 61 vCPU-minutes.", "Its runs, timed or not, include those on the perfect crystal, but not any shared ones behind its element's energy."]}}